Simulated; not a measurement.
{"formula": "LiAg2PuO4", "space_group": "P2/m", "property": "magnetic ground state among collinear orders", "method": {"name": "r²SCAN+U (U = 1 eV on Pu)", "program": "dft", "known_error": "Our tests don't give its error for the magnetic order of a compound of Np or Pu, and it can choose the wrong order, or give one to a crystal that really has none."}, "notes": ["The moments are spins alone, and a site's is that within a sphere whose radius is about 0.4 of its atom's shortest bond.", "A label such as O2 counts that element's sites, in the structure's order.", "The values with spin–orbit coupling rest on a further run, with no atom moved and the spins started along c. All the others leave it out. A small change in an actinide's spin doesn't show that the coupling matters little.", "The moments on plutonium are the spins alone, without the orbital moment, which opposes the spin and is usually as large or larger. The real moments on plutonium, and their order, may be quite different, or they may vanish."], "caution": "Some of these results are doubtful; see the notes after them.", "values": {"magnetic_order": "antiferromagnetic", "kind_of_order_is_decided_in_this_method": true, "net_moment_μB_per_formula_unit": 0.0, "site_moments_μB": {"Pu": [2.71, -2.71], "O2": [0.14, -0.14]}, "with_spin_orbit": {"sizes_of_spin_moments_μB": {"Pu": 2.53}}, "without_it_on_the_same_k_points": {"sizes_of_spin_moments_μB": {"Pu": 2.71}}, "list_of_orders": [{"order": "the ground state's order (spins opposed in all of the Pu–Pu pairs at 3.54 Å, none at 5.21 Å and none at 6.56 Å)", "energy_meV_per_magnetic_atom": -2.2}, {"order": "spins opposed in all of the Pu–Pu pairs at 3.54 Å, none at 5.21 Å and half at 6.56 Å", "energy_meV_per_magnetic_atom": -1.9}, {"order": "spins opposed in all of the Pu–Pu pairs at 3.54 Å, half at 5.21 Å and half at 6.56 Å", "energy_meV_per_magnetic_atom": -1.7}, {"order": "spins opposed in all of the Pu–Pu pairs at 3.54 Å, none at 5.21 Å and all at 6.56 Å", "energy_meV_per_magnetic_atom": -1.4}, {"order": "parallel spins", "energy_meV_per_magnetic_atom": 0}]}, "structure": {"cell": {"a": 5.214, "b": 3.532, "c": 6.567, "beta": 107.76}, "sites": [["Li", "1a", 0, 0, 0], ["Ag", "1f", 0, 0.5, 0.5], ["Ag", "1g", 0.5, 0, 0.5], ["Pu", "1e", 0.5, 0.5, 0], ["O", "2m", 0.3973, 0, 0.1717], ["O", "2n", 0.115, 0.5, 0.8298]], "relaxed_in": "r²SCAN+U (U = 1 eV on Pu)", "starting_structure": "a calculated one from the Alexandria database"}, "ground_state": {"method": "r²SCAN+U", "program": "dft", "energy_above_hull_meV_per_atom": 44}, "notes_on_the_results": {"notes": ["By their coarse meshes of k-points, the list's energies can be several meV off.", "Spins are opposed in all of the Pu–Pu pairs at 3.53 Å. The spins form alternating (010) layers, 3.5 Å apart.", "This is the lowest state found from 12 collinear starts. The list's distances and energies, per Pu, are from rougher runs with fewer k-points, on the structure relaxed from parallel spins. With the two compared states relaxed and with the full k-points, this state lies 2.9 meV per Pu below parallel spins. The list leaves out further states, from −1.2 up.", "The electrons with a U may settle in several states, and this is the lowest that a search found in this cell."]}}